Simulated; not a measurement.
{"title": "Selective deposition: RuO₄ [ruthenium tetroxide] on a layer of the inhibitor AcOH [acetic acid] on methylated amorphous SiO₂ (a model of SiOCH), with 2.8 Si–CH₃ and 1.4 OH per nm²", "layer": {"each_molecule_binds_by": "AcOH + OH* → C₂H₃O₂* + H₂O", "molecules_in_the_full_cell": 1, "molecules_per_nm2": 0.7, "note": "The layer is taken as given here, whether or not it would form and last at a process's temperature."}, "notation": "A star marks what is bound to the surface, and an inhibitor's group is written as its formula in square brackets.", "series": [{"series": "Selective deposition: RuO₄ [ruthenium tetroxide] on a layer of AcOH [acetic acid] on each surface", "what_changes": "the surface"}, {"series": "Selective deposition: each precursor on a layer of AcOH [acetic acid] on methylated amorphous SiO₂ (a model of SiOCH), with 2.8 Si–CH₃ and 1.4 OH per nm²", "what_changes": "the precursor"}, {"series": "Selective deposition: RuO₄ [ruthenium tetroxide] on a layer of each inhibitor on methylated amorphous SiO₂ (a model of SiOCH), with 2.8 Si–CH₃ and 1.4 OH per nm²", "what_changes": "the inhibitor"}], "method": {"slab": "The slab was cut from a glass that the learned potential PET-MAD-S 1.6 quenched from the melt, and that r²SCAN+rVV10 relaxed to zero stress. Its lower part is held, and the cut bonds there are capped with H or OH. That potential chose which silanols to condense, and CH₃ then took the place of four of the six OH that were left. One OH lies in the open, and the other is sheltered, on a Si that also bears a CH₃. r²SCAN+rVV10 relaxed that, and found none of a learned potential's annealed forms lower. Learned potentials proposed the layer's packing. For this record DFT relaxed all but the 34 held atoms of the slab's 114 (Si₂₉C₆H₂₂O₅₇), in a periodic cell of 12.05 by 12.04 Å at 91° (1.45 nm²) that is 27.5 Å high.", "dft": "Plane-wave PAW DFT, with a cutoff of 540 eV (around which the plane waves fade out), the Γ point alone, Gaussian smearing of 0.01 eV and a dipole correction. Each gas is one molecule in a box, at the same cutoff. Structures were converged on r²SCAN+rVV10's own forces, to 0.05 eV/Å, or at worst 0.1, unless a doubt says otherwise, by our optimiser, in which a learned potential only chooses the next point. Each energy is then a single point with a search for lower electronic states, magnetic ones included. The values in HSE06-D3(BJ), optB88-vdW, rev-vdW-DF2 and ωB97M-V are such single points on r²SCAN+rVV10's structures, and not those methods' own minima or saddles.", "search": "The structures were proposed by the potential PET-MAD (PET-MAD-S 1.6, learned from r²SCAN without spin), with D3(BJ) added. For binding, the whole precursor was dropped on the layer from up to 32 starts, and the lowest were briefly annealed with the layer. A reaction's own start counts as bound too, unless the potential's way in to it has a hump that would hinder it. A lower start behind such a hump is noted, or listed as a reaction if it binds by over 1.8 eV. Each search's energies count from the lowest, in DFT, of a few forms of the layer alone, among them any lower one that it had itself made. These reactions were searched, unless a note says otherwise: the sort that is fastest on the clean face and up to two others, at the roomiest places that the layer leaves, and the likeliest of a few sorts of attack on the inhibitor. For each, the precursor was lowered into the layer from up to 32 starts, held with its bonds half made, and annealed. The lowest structures were climbed to saddles, or scanned along those bonds. Where the top was low, the precursor was also drawn back out by stages, to look for a higher point on its way in. DFT then converged the best path's top and its products, but didn't follow the path between them. A saddle has a negative curvature in DFT along the reacting bonds, and may have soft unstable motions besides. Where none was reached, the top is a structure that springs held, without the springs' energy, which can lie above or below the true saddle. Where the way in has a top too, the values are for the one whose free energy at 500 K is estimated to be higher, and each rate takes whichever is higher by its own method and temperature. A second learned potential also annealed some of the best structures, and its structure is used where DFT found that clearly lower. A lower pose or path, or another reaction altogether, may exist.", "states": "All of these are r²SCAN+rVV10's, unless a key names another method. An atom's number is its place in the cell, and a bonded neighbour is any atom within about 1.3 times the sum of the covalent radii, which at a saddle can be a mere contact. Energies count from the surface before the step, with any arriving gas far away. Atoms' moments are Hirshfeld's. A slab's gap and edges are those of the whole thin slab at its k-points, surface states and underside included, so they aren't the material's own. The dipole is the whole cell's, and is positive where its positive end is on top. The room above a site is the mean distance to the inhibitors' nearest heavy atom from points 1.5, 3 and 4.5 Å above it, each counted up to 6 Å. Positions are those of the precursor and the atoms that hold it, with the vacuum along +z.", "rates": "Rates are by transition-state theory, from each named method's energies on r²SCAN+rVV10's structures, with a value for each temperature. The spread is the range of the methods' logarithms. rev-vdW-DF2 and optB88-vdW are close kin, so their agreement shows little. Gases are ideal, with their translation, rigid rotation, symmetry number and spin. Calculated vibrations are r²SCAN+rVV10's harmonic ones, of the whole molecule and of the surface's light atoms that it engages. A small imaginary one counts as real, and any under 50 cm⁻¹ is raised to that. Vibrations from the clean face are r²SCAN+rVV10's harmonic ones for the same sort of state without the inhibitor, so they leave out any entropy that crowding takes. Estimated vibrations come from a rule of ours, which turns a gas's rigid motions into soft vibrations and is fitted to calculated ones, so their prefactors are only typical ones. On 919 calculated states, most of them outside that fit, it misses the free energy's thermal part by 12% on average (about 13-fold in a rate at 280 °C), and by far more with bulky ligands, so it's shifted to match a like calculated state where there is one. Every site is taken to cover 0.2 nm², to match the calculated one, to ignore its neighbours and to trap each molecule that strikes it while it's empty. Desorption follows from that by detailed balance. “At once” marks a constant over kT/h, about 10¹³ s⁻¹, where this theory fails and no spread is given. A reaction's rate is how fast an unreacted site is converted for good, if that were its only reaction. A product can fall back until its by-product leaves, or until a further step uses it up, which is assumed to take a second. Only the time that a site spends unreacted is counted, so a rate can exceed that step's. The rate includes the wait for a molecule, so it can't exceed the collisions, and methods that all reach that limit may still differ on the barrier. Tunnelling, other conformers and a weakly bound molecule's free gliding are left out, so the spread isn't the whole error. These are single steps on an ideal face, and not rates of growth."}, "known_errors": ["This method's transition states missed our check against measurements: r²SCAN+rVV10 put 18 of 19, mostly of small molecules on silicon and metals, lower against the gas than experiments do, and was off by 0.38 eV on average (76% of their mean size, or 3.7 decades in a rate at 250 °C), and rev-vdW-DF2 by 0.30 eV (59%). A second check judged r²SCAN+rVV10's mean errors by pass marks that we fixed beforehand. Its measurements are mostly of small molecules, and its desorptions mostly of weakly bound ones, near 200 K. The 55 free-energy barriers to desorption from metals were 22% off, mostly too high, which passes, but is no better than guessing one value for all (rev-vdW-DF2 was 30% off, mostly too low, and misses). Without Au and Ag r²SCAN+rVV10's error is 32%, which would miss. The 31 on bare oxides and graphite were 18% off, which passes (rev-vdW-DF2 was 29% off, and misses). The 20 prefactors of desorption were 1.5 decades off, mostly too high, which only just passes, but is no better than guessing one value for all. The 16 free-energy barriers to a first reaction on metals were 26% off, mostly too low, which misses (rev-vdW-DF2 was 26% off, mostly too low, and misses). The 14 free-energy barriers to a layer's decomposition on metals were 51% off, mostly too high, which misses, and is no better than guessing one value for all (rev-vdW-DF2 was 50% off, and misses). The worst was four times too high, in a perfect layer that left its fragments no free site, and 3 more layers gave no value. The 10 chances that a precursor reacts at a collision were 4.2 decades off, too high in 8, which misses, and is no better than guessing one value for all (rev-vdW-DF2 was 4.0 decades off, too high in 8, and misses). About half of those references are our estimates from the dose that saturates a face, whereas the calculation is for its best site. The 12 chances that H₂ or CH₄ reacts at a collision with a metal were 1.6 decades off, too high in 12, which passes (rev-vdW-DF2 was 1.0 decades off, too high in 10, and passes). The 43 full layers' densities were 27% off, which misses. On metals the outcome was right for 42 of 43 molecules that react on heating, and 18 of 27 that leave whole, which misses. Another 5 of its slowest cases hadn't ended. No rate was checked for a precursor of Mo, Ru or Hf, on a native oxide, or for any precursor on a layer.", "The layer is one packing in a small periodic cell, on an ideal slab, and a missing molecule repeats in every cell. A real layer has a range of gaps, and boundaries and dirt, and can spread aside to make room. A co-reactant can also change it, as by hydrolysing a silane's remaining ligands. So these numbers don't say whether a real film grows. No barrier in a layer has been checked against a measurement.", "Forty cases on layers were searched again, from another seed and with twice the effort. In r²SCAN+rVV10, 76 bound states moved by 0.06 eV on average (5% of the binding), and three were lower by 0.2 to 0.9 eV. 126 reactions' tops moved by 0.15 eV (13% of their mean distance from the gas's level): 12 were lower by 0.2 to 1.3 eV, and 14 higher by 0.2 to 1.0. So the fastest rate at 250 °C moved over a hundredfold on 17 of 75 faces. Both searches share their potentials and their rules for sites, and can miss the same path.", "Outside the rates, energies are electronic ones, extrapolated to no smearing, with no zero-point, thermal or entropy terms and no spin–orbit coupling. They hold for this slab and coverage, and the slab's size wasn't varied for this case.", "These are calculated steps on ideal slabs, and no forecast of whether or where a film grows, even where the methods agree. A rule that we built on such steps called 22 of 50 published cases of selective deposition rightly (44%), where always saying “no selectivity” gets 25.", "The SiOCH slab may not be in its lowest form. "], "doubts": ["This is one patch of 1.5 nm² of one glass, whose sites differ from each other and from other patches'. It has strained small rings, and hollows about 5 Å deep. Its methyls are all on top, where a real low-k film also has them inside, and often pores."], "on_the_full_layer": {"the_layer_alone": {"room_above_the_roomiest_site_Å": 6.0, "gap_eV": {"r²SCAN+rVV10": 5.8, "HSE06-D3(BJ)": 6.88}, "band_edges_from_the_vacuum_eV": {"r²SCAN+rVV10": {"highest_filled": -6.81, "lowest_empty": -1.02}, "HSE06-D3(BJ)": {"highest_filled": -7.73, "lowest_empty": -0.85}}, "dipole_e_Å": 0.18}, "binding": {"value": {"quantity": "adsorption energy of the whole precursor, which is negative where it binds", "eV": {"r²SCAN+rVV10": -0.61, "HSE06-D3(BJ)": -0.67, "optB88-vdW": -0.7, "rev-vdW-DF2": -0.46, "ωB97M-V": -0.6}, "agreement": "The slab's 5 methods with dispersion agree on the sign, and span 0.24 eV, or 39% of r²SCAN+rVV10's value."}, "held_by": "no bond or hydrogen bond, going by distances", "shortest_distances_Å": {"its O to an inhibitor's C": 2.86}, "height_of_its_Ru_above_the_undisturbed_layer's_highest_heavy_atom_Å": -2.3, "bader_charge_of_the_bound_molecule_e": -0.04}, "reactions": [{"sort": "addition of the face's C–H to two of its oxo ligands", "equation": "C–H* + RuO₄ → C–(RuO₄·H)*", "outcome": "DFT converged a saddle, which in the learned potential leads from the whole precursor to the products. On the way in between the inhibitors, the potential found no hump that lay above both its own top of the reaction and a level 1.1 eV under the gas.", "values": [{"quantity": "energy of the saddle, from the layer and the gas apart", "eV": {"r²SCAN+rVV10": 0.75, "HSE06-D3(BJ)": 0.6, "optB88-vdW": 0.64, "rev-vdW-DF2": 0.8, "ωB97M-V": 0.78}, "agreement": "The slab's 5 methods with dispersion agree on the sign, and span 0.20 eV, or 27% of r²SCAN+rVV10's value."}, {"quantity": "barrier, from the bound precursor to the saddle", "eV": {"r²SCAN+rVV10": 1.36, "HSE06-D3(BJ)": 1.27, "optB88-vdW": 1.34, "rev-vdW-DF2": 1.26, "ωB97M-V": 1.37}, "agreement": "The slab's 5 methods with dispersion span 0.11 eV, or 8% of r²SCAN+rVV10's value."}, {"quantity": "that top less the same reaction's on the clean face, each from its own reactants apart, in its own cell and at its own best site, which needn't be the same one", "eV": {"r²SCAN+rVV10": -0.03, "HSE06-D3(BJ)": 0.0, "optB88-vdW": -0.05, "rev-vdW-DF2": -0.03, "ωB97M-V": -0.01}, "agreement": "The slab's 5 methods with dispersion span 0.05 eV."}, {"quantity": "reaction energy with all the products on the surface, from the layer and the gas apart", "eV": {"r²SCAN+rVV10": -0.92, "HSE06-D3(BJ)": -1.75, "optB88-vdW": -0.82, "rev-vdW-DF2": -0.65, "ωB97M-V": -2.14}, "agreement": "The slab's 5 methods with dispersion agree on the sign, and span 1.49 eV, or 162% of r²SCAN+rVV10's value."}], "notes": ["In ωB97M-V the atoms' moments differ much from r²SCAN+rVV10's in the reaction's top."], "states": [{"state": "the reaction's top", "energy_eV": 0.75, "lengths_Å": {"H93–O117": 1.13, "O116–C90": 2.29, "C90–H93": 1.46}, "height_of_its_Ru_above_the_undisturbed_layer's_highest_heavy_atom_Å": -1.5, "bonded_neighbours_Å": {"C90": "H92 1.08, H91 1.09, Si79 1.86", "H93": "O117 1.13", "O116": "Ru115 1.73", "O117": "H93 1.13, Ru115 1.78"}, "bader_charges_e": {"C90": -0.85, "H93": 0.44, "O116": -0.64, "O117": -0.8}, "gap_eV": {"r²SCAN+rVV10": 1.84, "HSE06-D3(BJ)": 2.91}, "dipole_e_Å": 0.06}, {"state": "the products on the surface", "energy_eV": -0.92, "lengths_Å": {"H93–O117": 0.97, "O116–C90": 1.44, "C90–H93": 2.45}, "height_of_its_Ru_above_the_undisturbed_layer's_highest_heavy_atom_Å": -1.2, "bonded_neighbours_Å": {"C90": "H92 1.09, H91 1.10, O116 1.44, Si79 1.88", "H93": "O117 0.97", "O116": "C90 1.44, Ru115 1.88", "O117": "H93 0.97, Ru115 1.87"}, "bader_charges_e": {"C90": -0.25, "H93": 0.58, "O116": -0.94, "O117": -0.97}, "gap_eV": {"r²SCAN+rVV10": 1.48, "HSE06-D3(BJ)": 2.89}, "dipole_e_Å": -0.06}], "positions_Å": {"the reaction's top": "Si79 11.30 6.46 14.92; C90 11.75 5.04 16.03; H91 11.59 5.15 17.10; H92 11.31 4.11 15.69; H93 13.14 5.44 16.23; Ru115 14.94 4.03 15.96; O116 13.36 3.52 15.47; O117 14.23 5.58 16.49; O118 15.48 3.13 17.27; O119 15.97 4.24 14.65"}}, {"sort": "an attack at a C–H bond of the inhibitor's, whose carbon is bonded to C", "equation": "[C₂H₂O₂]H* + RuO₄ → [C₂H₂O₂]ORuO₂(OH)*", "outcome": "DFT converged a saddle, which in the learned potential leads from the whole precursor to the products. On the way in between the inhibitors, the potential found no hump that lay above both its own top of the reaction and a level 1.1 eV under the gas.", "values": [{"quantity": "energy of the saddle, from the layer and the gas apart", "eV": {"r²SCAN+rVV10": 0.8, "HSE06-D3(BJ)": 0.75, "optB88-vdW": 0.76, "rev-vdW-DF2": 0.88, "ωB97M-V": 0.85}, "agreement": "The slab's 5 methods with dispersion agree on the sign, and span 0.13 eV, or 16% of r²SCAN+rVV10's value."}, {"quantity": "barrier, from the bound precursor to the saddle", "eV": {"r²SCAN+rVV10": 1.4, "HSE06-D3(BJ)": 1.42, "optB88-vdW": 1.46, "rev-vdW-DF2": 1.34, "ωB97M-V": 1.45}, "agreement": "The slab's 5 methods with dispersion span 0.12 eV, or 9% of r²SCAN+rVV10's value."}, {"quantity": "reaction energy with all the products on the surface, from the layer and the gas apart", "eV": {"r²SCAN+rVV10": -0.85, "HSE06-D3(BJ)": -1.65, "optB88-vdW": -0.71, "rev-vdW-DF2": -0.57, "ωB97M-V": -2.1}, "agreement": "The slab's 5 methods with dispersion agree on the sign, and span 1.53 eV, or 180% of r²SCAN+rVV10's value."}], "notes": ["In HSE06-D3(BJ) the atoms' moments differ much from r²SCAN+rVV10's in the reaction's top.", "In ωB97M-V the atoms' moments differ much from r²SCAN+rVV10's in the reaction's top."], "states": [{"state": "the reaction's top", "energy_eV": 0.8, "lengths_Å": {"H113–O116": 1.09, "C108–O117": 2.32, "C108–H113": 1.54}, "height_of_its_Ru_above_the_undisturbed_layer's_highest_heavy_atom_Å": 0.1, "bonded_neighbours_Å": {"C108": "H112 1.08, H114 1.09, C109 1.46", "H113": "O116 1.09", "O116": "H113 1.09, Ru115 1.79", "O117": "Ru115 1.72"}, "bader_charges_e": {"C108": -0.09, "H113": 0.47, "O116": -0.82, "O117": -0.63}, "gap_eV": {"r²SCAN+rVV10": 1.66, "HSE06-D3(BJ)": 2.74}, "dipole_e_Å": 0.06}, {"state": "the products on the surface", "energy_eV": -0.85, "lengths_Å": {"H113–O116": 0.97, "C108–O117": 1.42, "C108–H113": 2.5}, "height_of_its_Ru_above_the_undisturbed_layer's_highest_heavy_atom_Å": 0.4, "bonded_neighbours_Å": {"C108": "H112 1.09, H114 1.10, O117 1.42, C109 1.51", "H113": "O116 0.97", "O116": "H113 0.97, Ru115 1.88", "O117": "C108 1.42, Ru115 1.89"}, "bader_charges_e": {"C108": 0.53, "H113": 0.59, "O116": -0.98, "O117": -0.95}, "gap_eV": {"r²SCAN+rVV10": 1.5, "HSE06-D3(BJ)": 2.95}, "dipole_e_Å": -0.24}]}], "not_searched": ["The clean face's reaction O–H* + RuO₄ → O–RuO₃(OH)* wasn't searched here."], "rates": {"celsius": [150, 250, 350], "gas_pressure_Pa": 10, "log10_collisions_with_a_site_per_second": [4.3, 4.3, 4.2], "the_whole_molecule": {"vibrations": "estimated", "entropy_of_adsorption_J_per_mol_K_at_250_C_and_1_bar": -141, "desorption": {"log10_prefactor_per_second_at_250_C": 15.4, "arrhenius_activation_energy_eV_at_250_C": {"r²SCAN+rVV10": 0.5, "rev-vdW-DF2": 0.35, "optB88-vdW": 0.59, "HSE06-D3(BJ)": 0.56, "ωB97M-V": 0.48}, "log10_rate_constant_per_second": {"r²SCAN+rVV10": [9.5, 10.6, 11.4], "rev-vdW-DF2": [11.3, 12.1, 12.6], "optB88-vdW": [8.4, 9.8, 10.6], "HSE06-D3(BJ)": [8.7, 10.0, 10.9], "ωB97M-V": [9.6, 10.8, 11.5], "spread": [2.9, 2.3, 2.0]}}, "log10_share_of_sites_taken_if_it_did_not_react": {"r²SCAN+rVV10": [-5.2, -6.4, -7.2], "rev-vdW-DF2": [-7.0, -7.8, -8.4], "optB88-vdW": [-4.1, -5.5, -6.4], "HSE06-D3(BJ)": [-4.4, -5.8, -6.7], "ωB97M-V": [-5.3, -6.5, -7.3], "spread": [2.9, 2.3, 2.0]}}, "reactions": [{"equation": "C–H* + RuO₄ → C–(RuO₄·H)*", "note": "By r²SCAN+rVV10 at 350 °C its product mostly falls back, so its rate rests on the assumed further step, and would be higher if that is quicker.", "vibrations": "calculated and from the clean face and estimated", "over_its_transition_state_from_the_bound_molecule": {"log10_prefactor_per_second_at_250_C": 11.8, "arrhenius_activation_energy_eV_at_250_C": {"r²SCAN+rVV10": 1.25, "rev-vdW-DF2": 1.14, "optB88-vdW": 1.22, "HSE06-D3(BJ)": 1.16, "ωB97M-V": 1.26}, "log10_rate_constant_per_second": {"r²SCAN+rVV10": [-3.0, -0.2, 1.7], "rev-vdW-DF2": [-1.8, 0.8, 2.6], "optB88-vdW": [-2.7, 0.0, 1.9], "HSE06-D3(BJ)": [-2.0, 0.6, 2.4], "ωB97M-V": [-3.2, -0.3, 1.6], "spread": [1.4, 1.1, 1.0]}}, "log10_reverse_rate_constant_per_second": {"r²SCAN+rVV10": [-5.0, -1.5, 0.9], "rev-vdW-DF2": [-2.2, 0.7, 2.7], "optB88-vdW": [-2.3, 0.6, 2.7], "HSE06-D3(BJ)": [-13.0, -8.0, -4.6], "ωB97M-V": [-19.8, -13.4, -9.1], "spread": [17.6, 14.1, 11.8]}, "log10_rate_of_first_reaching_its_product_per_site_per_second": {"r²SCAN+rVV10": [-8.2, -6.6, -5.4], "rev-vdW-DF2": [-8.8, -7.0, -5.8], "optB88-vdW": [-6.8, -5.5, -4.5], "HSE06-D3(BJ)": [-6.4, -5.1, -4.2], "ωB97M-V": [-8.5, -6.8, -5.6], "spread": [2.4, 1.9, 1.6]}, "log10_rate_per_site_per_second_if_it_were_the_only_reaction": {"r²SCAN+rVV10": [-8.2, -6.6, -6.4], "rev-vdW-DF2": [-8.8, -7.8, -8.6], "optB88-vdW": [-6.8, -6.2, -7.2], "HSE06-D3(BJ)": [-6.4, -5.1, -4.2], "ωB97M-V": [-8.5, -6.8, -5.6], "spread": [2.4, 2.7, 4.4]}}, {"equation": "[C₂H₂O₂]H* + RuO₄ → [C₂H₂O₂]ORuO₂(OH)*, where the inhibitor's group is in square brackets", "note": "By r²SCAN+rVV10 at 350 °C its product mostly falls back, so its rate rests on the assumed further step, and would be higher if that is quicker.", "vibrations": "calculated and estimated", "over_its_transition_state_from_the_bound_molecule": {"log10_prefactor_per_second_at_250_C": 11.3, "log10_rate_constant_per_second": {"r²SCAN+rVV10": [-4.0, -1.1, 0.9], "rev-vdW-DF2": [-3.3, -0.5, 1.4], "optB88-vdW": [-4.7, -1.7, 0.4], "HSE06-D3(BJ)": [-4.2, -1.2, 0.8], "ωB97M-V": [-4.6, -1.5, 0.5], "spread": [1.4, 1.2, 1.0]}}, "log10_rate_per_site_per_second_if_it_were_the_only_reaction": {"r²SCAN+rVV10": [-9.2, -7.5, -7.0], "rev-vdW-DF2": [-10.2, -8.7, -9.2], "optB88-vdW": [-8.8, -7.4, -8.0], "HSE06-D3(BJ)": [-8.7, -7.0, -5.9], "ωB97M-V": [-9.9, -8.0, -6.7], "spread": [1.5, 1.7, 3.3]}}]}}, "run_times": ["annealing of the layer with the learned potential PET-MAD and D3(BJ) (114 atoms): 529 s on 16 vCPUs (AMD EPYC).", "search for the precursor's poses on the layer with the learned potential PET-MAD and D3(BJ) (119 atoms): 587 s on 16 vCPUs (AMD EPYC).", "search for the precursor's reaction in the layer with the learned potential PET-MAD and D3(BJ), 2 runs (119 atoms): 1,795 to 2,509 s each on 16 vCPUs (AMD EPYC).", "r²SCAN+rVV10 relaxation of a molecule in the DFT code, with the learned potential PET-MAD choosing the steps (5 atoms): 27 s on 8 vCPUs (AMD EPYC).", "r²SCAN+rVV10 single point of a molecule in the DFT code, with a search for lower electronic states (5 atoms): 35 s on 8 vCPUs (AMD EPYC).", "r²SCAN+rVV10 relaxation, with the learned potential PET-MAD choosing the steps, 8 runs (114 to 119 atoms): 36 to 106 s each on 16 vCPUs (AMD EPYC, Intel Xeon).", "anneals by molecular dynamics, and relaxations with a learned potential, and not DFT, 4 runs (119 atoms): 127 to 188 s each on one shared H100.", "r²SCAN+rVV10 single point, with a search for lower electronic states, 6 runs (114 to 119 atoms): 68 to 237 s each on 16 vCPUs (AMD EPYC).", "r²SCAN+rVV10 search for a saddle in the DFT code, with the learned potential PET-MAD choosing the steps, 2 runs (119 atoms): 129 to 171 s each on 16 vCPUs (AMD EPYC, Intel Xeon).", "rev-vdW-DF2 single point, with a search for lower electronic states (114 atoms): 83 s on 16 vCPUs (Intel Xeon).", "optB88-vdW single point, with a search for lower electronic states (114 atoms): 52 s on 16 vCPUs (AMD EPYC).", "HSE06-D3(BJ) single point, with a search for lower electronic states (114 atoms): 20 s on one H200.", "ωB97M-V single point, with a search for lower electronic states (114 atoms): 31 s on one H200.", "rev-vdW-DF2 single point of a molecule in the DFT code, with a search for lower electronic states (5 atoms): 14 s on 8 vCPUs (AMD EPYC).", "optB88-vdW single point of a molecule in the DFT code, with a search for lower electronic states (5 atoms): 13 s on 8 vCPUs (AMD EPYC).", "HSE06-D3(BJ) single point of a molecule in the DFT code, with a search for lower electronic states (5 atoms): 16 s on 8 vCPUs (AMD EPYC).", "ωB97M-V single point of a molecule in the DFT code, with a search for lower electronic states (5 atoms): 36 s on 8 vCPUs (AMD EPYC).", "rev-vdW-DF2 single points on 5 structures in the DFT code, with a search for lower electronic states (119 atoms): 471 s on 16 vCPUs (AMD EPYC).", "optB88-vdW single points on 5 structures in the DFT code, with a search for lower electronic states (119 atoms): 429 s on 16 vCPUs (AMD EPYC).", "HSE06-D3(BJ) single points on 5 structures in the DFT code, with a search for lower electronic states (119 atoms): 107 s on one H200.", "ωB97M-V single points on 5 structures in the DFT code, with a search for lower electronic states (119 atoms): 241 s on one H200.", "r²SCAN+rVV10 force constants by finite differences in the DFT code, 4 runs (114 to 119 atoms): 266 to 668 s each on 16 vCPUs (AMD EPYC).", "r²SCAN+rVV10 force constants by finite differences in the DFT code (5 atoms): 96 s on 8 vCPUs (AMD EPYC)."]}